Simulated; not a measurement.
{"material": "amorphous Si₅₆Sr₂₃Al₁₅B₆ oxide", "family": "silicate glasses and oxynitrides", "design": {"base": "Si", "second": "B", "second_percent": 6, "third": "Sr", "third_percent": 23, "fourth": "Al", "fourth_percent": 15, "nitrogen": 0}, "nominal_atomic_percent": {"Al": 5.63, "B": 2.25, "O": 62.48, "Si": 21.01, "Sr": 8.63}, "method": "One cell of this glass, which learned potentials quenched from the melt and DFT then relaxed. One cell's values scatter about the glass's. Springs kept the hot anions from pairing. So fast a quench leaves more disorder than a real glass has, and the composition may really crystallise or unmix. VASP then calculated the cells in r²SCAN+rVV10 at one k-point, without spin. A cell counts as relaxed if no force is over 0.15 eV/Å. A learned potential proposes how the ions follow a strain or a field, and directions in which it slides are pinned. That can leave one cell's modulus a fifth too high. The moduli are Voigt's averages, an upper bound. Neighbours are counted within 1.32 times the cation's usual distance to its three nearest anions, and their means are over the cations. The mean bond length averages each kind of bond's median. The formation energy is from the elements' crystals and molecules, whose runs had their own cutoff and k-meshes, with no correction. The electrons' responses are plain r²SCAN's. The spectrum is of independent electrons on a finer mesh, with the empty bands raised by HSE06's shift. Tauc's line is fitted where α is 30,000 to 200,000 per cm, and no gap is given where it ends well below the cells' lowest transitions. The index is at 633 nm, from ε∞ in a finite field, with that spectrum's dispersion.", "check_against_measurements": {"summary": "Against measurements on dense films and bulk glasses of oxides and oxynitrides, this method's mean error, and its root-mean-square error in a change, were: density 1% low and 5% (45 cases); Young's modulus 18% low and 21% (29 cases); index 1% high and 3% (34 cases); dielectric constant κ 3% low and 37% (76 cases); Tauc gap 13% low and 23% (31 cases, and 1 with no value). Over amorphous materials of all sorts, they were 1% high and 2% for 50 bond lengths, and 1% high and 13% for 53 coordination numbers. No formation energy or thermal conductivity was compared.", "properties": {"density": {"bar": "met", "least_change_taken_as_resolved": "12%"}, "Young's modulus": {"bar": "missed, with an error in a change of 21% (23% among films), against a bar of 11% and 64% for predicting no change", "least_change_taken_as_resolved": "26%"}, "refractive index": {"bar": "missed, with an error in a change of 4.1% among films, against a bar of 3.5% and 19% for predicting no change", "least_change_taken_as_resolved": "7%"}, "dielectric constant κ": {"bar": "missed, with an error in a change of 37% (45% among films), against a bar of 15% and 90% for predicting no change", "least_change_taken_as_resolved": "57%"}, "Tauc gap": {"bar": "missed, with an error in a change of 23%, against a bar of 9% and 39% for predicting no change", "least_change_taken_as_resolved": "26%"}, "mean bond length": {"bar": "missed, with an error in a change of 2.7% among films, against a bar of 2% and 22% for predicting no change", "least_change_taken_as_resolved": "4%"}, "mean coordination number": {"bar": "missed, with an error in a change of 13% (15% among films), against a bar of 10% and 69% for predicting no change", "least_change_taken_as_resolved": "17%"}}}, "atoms_in_the_cell": {"Al": 6, "B": 2, "O": 63, "Si": 21, "Sr": 9}, "density_g_per_cm3": 3.034, "youngs_modulus_gpa": 74.212, "mean_coordination": 4.684, "mean_bond_length_angstrom": 1.997, "formation_energy_ev_per_atom": -3.108, "static_dielectric_constant": 6.62, "refractive_index": 1.581, "tauc_gap_ev": 6.448, "bulk_modulus_gpa": 48.258, "shear_modulus_gpa": 29.835, "electronic_dielectric_constant": 2.465, "hse06_gap_between_levels_at_gamma_ev": 5.837, "failures": [], "structure_from_the_learned_potential": {"cubic_cell_side_angstrom": 11.249, "positions_angstrom": {"Al": [[2.482, 2.16, 7.163], [5.504, 0.701, 4.872], [2.84, 10.535, 6.317], [8.947, 6.149, 8.444], [7.769, 1.55, 8.724], [2.993, 7.707, 8.013]], "B": [[1.523, 0.914, 2.05], [3.172, 6.392, 4.45]], "O": [[6.399, 2.661, 8.524], [0.732, 3.236, 1.219], [10.774, 1.696, 5.306], [7.708, 6.22, 7.192], [0.919, 8.214, 3.321], [9.663, 4.587, 8.371], [9.858, 4.665, 10.981], [9.511, 9.183, 2.528], [0.887, 11.147, 9.832], [2.691, 7.518, 5.182], [2.163, 2.087, 5.472], [3.701, 7.887, 9.627], [1.305, 7.387, 8.123], [4.963, 4.077, 6.925], [8.631, 2.155, 6.987], [6.283, 10.636, 1.258], [5.702, 8.917, 10.718], [4.027, 1.722, 7.849], [8.117, 5.598, 1.444], [1.837, 9.328, 0.166], [0.044, 9.675, 7.808], [8.003, 8.87, 0.421], [7.055, 1.839, 1.187], [8.077, 1.612, 3.712], [5.764, 7.363, 5.747], [3.567, 6.55, 3.184], [0.276, 3.186, 9.799], [2.454, 3.887, 7.457], [0.976, 1.062, 3.306], [8.571, 5.317, 4.086], [7.13, 0.436, 10.16], [1.886, 0.434, 7.507], [9.644, 3.57, 2.365], [10.625, 0.891, 7.836], [1.598, 9.941, 5.272], [9.91, 7.566, 8.11], [3.287, 5.21, 5.164], [10.372, 9.768, 0.002], [0.619, 3.565, 3.835], [3.726, 6.162, 7.663], [5.958, 8.095, 2.068], [0.082, 5.628, 2.383], [1.982, 5.039, 10.923], [5.446, 6.199, 10.652], [7.519, 11.191, 7.756], [3.307, 9.366, 7.515], [0.651, 0.247, 1.206], [5.957, 1.955, 5.986], [4.094, 11.033, 5.267], [8.334, 6.55, 10.058], [10.011, 7.251, 0.691], [2.797, 1.278, 1.765], [5.481, 1.464, 3.301], [4.739, 1.041, 11.229], [9.21, 10.997, 5.828], [6.142, 7.842, 8.476], [8.979, 2.382, 9.711], [6.932, 3.773, 2.857], [0.093, 7.881, 5.825], [7.769, 8.851, 6.737], [6.677, 10.604, 5.11], [2.567, 2.463, 10.716], [4.403, 3.496, 0.977]], "Si": [[9.766, 1.181, 6.479], [7.711, 10.453, 6.324], [0.039, 8.068, 7.478], [5.264, 7.557, 9.86], [1.333, 3.585, 10.975], [0.906, 2.153, 4.529], [9.055, 5.998, 0.139], [0.529, 11.124, 8.256], [8.39, 4.538, 2.714], [9.953, 3.639, 9.661], [6.75, 7.52, 6.947], [9.515, 8.782, 1.01], [11.222, 4.059, 2.411], [3.676, 2.131, 0.669], [3.524, 4.881, 6.731], [0.664, 10.366, 0.022], [5.334, 2.51, 7.343], [6.354, 0.714, 0.283], [1.346, 8.434, 4.82], [6.451, 9.062, 0.935], [6.876, 2.088, 2.802]], "Sr": [[5.402, 5.561, 1.806], [1.68, 7.03, 1.253], [9.823, 0.187, 3.291], [4.904, 8.813, 4.169], [4.059, 4.452, 9.758], [8.178, 9.384, 9.279], [10.032, 7.158, 3.791], [3.56, 10.38, 9.82], [7.583, 4.045, 5.916]]}}, "structure_relaxed_by_dft": {"cubic_cell_side_angstrom": 11.205, "positions_angstrom": {"Al": [[2.44, 2.166, 7.172], [5.453, 0.694, 4.839], [2.791, 10.51, 6.274], [8.893, 6.081, 8.394], [7.742, 1.529, 8.694], [2.974, 7.692, 7.983]], "B": [[1.518, 0.915, 2.055], [3.132, 6.375, 4.435]], "O": [[6.353, 2.628, 8.528], [0.769, 3.211, 1.221], [10.731, 1.709, 5.307], [7.646, 6.151, 7.156], [0.893, 8.176, 3.29], [9.661, 4.545, 8.327], [9.881, 4.64, 10.938], [9.48, 9.203, 2.496], [0.905, 11.129, 9.79], [2.66, 7.517, 5.162], [2.171, 2.11, 5.47], [3.677, 7.892, 9.591], [1.292, 7.344, 8.085], [4.91, 4.038, 6.918], [8.564, 2.138, 6.976], [6.321, 10.584, 1.297], [5.682, 8.906, 10.672], [3.975, 1.698, 7.871], [8.142, 5.59, 1.448], [1.87, 9.337, 0.198], [11.203, 9.618, 7.821], [7.99, 8.806, 0.389], [7.101, 1.811, 1.225], [7.999, 1.701, 3.815], [5.723, 7.307, 5.686], [3.528, 6.53, 3.164], [0.31, 3.127, 9.749], [2.413, 3.89, 7.476], [0.973, 1.07, 3.312], [8.598, 5.246, 4.088], [7.155, 0.413, 10.135], [1.831, 0.443, 7.447], [9.615, 3.494, 2.338], [10.523, 0.86, 7.828], [1.525, 9.927, 5.255], [9.842, 7.504, 8.067], [3.226, 5.194, 5.157], [10.349, 9.744, 11.167], [0.622, 3.572, 3.828], [3.732, 6.16, 7.635], [5.954, 8.037, 2.051], [0.033, 5.61, 2.341], [2.012, 4.999, 10.863], [5.422, 6.192, 10.61], [7.467, 11.123, 7.71], [3.256, 9.353, 7.481], [0.622, 0.283, 1.204], [5.901, 1.912, 5.989], [4.042, 10.983, 5.215], [8.305, 6.486, 10.015], [10.02, 7.244, 0.659], [2.804, 1.238, 1.771], [5.425, 1.492, 3.282], [4.774, 1.025, 0.016], [9.157, 10.952, 5.769], [6.116, 7.823, 8.424], [8.947, 2.367, 9.692], [6.894, 3.797, 2.821], [0.062, 7.853, 5.795], [7.74, 8.786, 6.664], [6.622, 10.55, 5.058], [2.596, 2.417, 10.682], [4.408, 3.478, 1.001]], "Si": [[9.702, 1.17, 6.45], [7.662, 10.392, 6.269], [0.016, 8.018, 7.447], [5.239, 7.55, 9.81], [1.365, 3.543, 10.925], [0.908, 2.163, 4.531], [9.07, 5.973, 0.132], [0.502, 11.075, 8.226], [8.387, 4.506, 2.697], [9.946, 3.604, 9.621], [6.708, 7.465, 6.895], [9.501, 8.768, 0.983], [11.184, 4.037, 2.393], [3.695, 2.102, 0.695], [3.485, 4.871, 6.723], [0.679, 10.356, 0.024], [5.287, 2.475, 7.346], [6.387, 0.696, 0.306], [1.308, 8.417, 4.792], [6.448, 9.016, 0.922], [6.831, 2.118, 2.82]], "Sr": [[5.372, 5.561, 1.805], [1.677, 7.001, 1.217], [9.74, 0.288, 3.206], [4.858, 8.779, 4.117], [4.112, 4.404, 9.72], [8.235, 9.326, 9.203], [9.946, 7.161, 3.769], [3.579, 10.391, 9.762], [7.527, 3.978, 5.845]]}}, "run_times": ["melt and quench on the learned potential PET-MAD-S 1.6 (with VASP's single points, to correct its pressure), 6 runs (99 to 101 atoms): 3,829 to 7,726 s each on 4 vCPUs (AMD EPYC, Intel Xeon).", "r²SCAN+rVV10 relaxation in VASP, 6 runs (99 to 101 atoms): 404 to 1,792 s each on 16 vCPUs (AMD EPYC, Intel Xeon).", "r²SCAN response to a field in VASP, 4 runs (99 to 101 atoms): 1,536 to 2,128 s each on 16 vCPUs (AMD EPYC, Intel Xeon).", "r²SCAN+rVV10 force constants in VASP, 4 runs (99 to 101 atoms): 672 to 988 s each on 16 vCPUs (AMD EPYC, Intel Xeon).", "r²SCAN+rVV10 elastic constants in VASP, 6 runs (99 to 101 atoms): 891 to 1,692 s each on 16 vCPUs (AMD EPYC).", "HSE06 levels in VASP, 4 runs (99 to 101 atoms): 150 to 248 s each on 16 vCPUs (AMD EPYC, Intel Xeon).", "r²SCAN optical spectrum in VASP, 4 runs (99 to 101 atoms): 408 to 1,008 s each on 16 vCPUs (AMD EPYC, Intel Xeon).", "r²SCAN response to a field in VASP (again, by damped steps, as the Born charges had missed their sum rule) (99 atoms): 2,276 s on 16 vCPUs (AMD EPYC)."]}